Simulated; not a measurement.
{"formula": "ZrMnAl5", "space_group": "P4/mmm", "property": "magnetic ordering temperature, exchange couplings and magnons", "method": {"name": "r²SCAN linear response, with a classical Monte Carlo", "program": "The DFT code and UppASD 6.0.2"}, "notes": ["The spins are turned slightly, with all the electrons free to relax, and the energy is mapped on E = −Σ J e·e over pairs of unit vectors, so a positive J favours parallel spins.", "The model leaves out anisotropy, which can hold a collinear order against a small gain.", "The Curie–Weiss temperature is much rougher than an ordering temperature, and can have the wrong sign where couplings compete.", "A coupling's neighbours are the number of such pairs that an atom of its first site has, on average.", "The remaining notes are on the crystal's structure and ground state.", "r²SCAN can give a metal moments that are too large, or that the real one lacks, and can choose the wrong order."], "caution": "Some of these results are doubtful; see the notes after them.", "structure": {"cell": {"a": 4.174, "c": 6.737}, "sites": [["Zr", "1a", 0, 0, 0], ["Mn", "1b", 0, 0, 0.5], ["Al", "1c", 0.5, 0.5, 0], ["Al", "4i", 0, 0.5, 0.3038]], "relaxed_in": "r²SCAN", "starting_structure": "a calculated one from the Open Quantum Materials Database"}, "values": {"neel_temperature_K": null, "mean_field_temperature_K": null, "curie_weiss_temperature_K": 159, "model_keeps_the_order": false, "magnon_bandwidth_meV": null, "mean_spins_with_what_they_induce_μB": {"Mn": 2.05}, "chief_couplings": [{"pair": "Mn–Mn", "distance_Å": 4.17, "neighbours": 4, "spins": "opposed", "J_meV": -38.6}, {"pair": "Mn–Mn", "distance_Å": 5.9, "neighbours": 4, "spins": "parallel", "J_meV": 16.8}, {"pair": "Mn–Mn", "distance_Å": 6.74, "neighbours": 2, "spins": "opposed", "J_meV": 51.8}, {"pair": "Mn–Mn", "distance_Å": 7.93, "neighbours": 8, "spins": "parallel", "J_meV": 3.5}, {"pair": "Mn–Mn", "distance_Å": 8.96, "neighbours": 8, "spins": "opposed", "J_meV": -3.5}, {"pair": "Mn–Mn", "distance_Å": 9.33, "neighbours": 8, "spins": "opposed", "J_meV": -1.7}, {"pair": "Mn–Mn", "distance_Å": 13.47, "neighbours": 2, "spins": "parallel", "J_meV": 6.2}]}, "ground_state": {"method": "r²SCAN", "program": "dft", "energy_above_hull_meV_per_atom": 66, "magnetic_order": "antiferromagnetic"}, "notes_on_the_results": {"notes": ["In this calculation it is a metal.", "All of one atom's couplings add up to: Mn +212 meV. In such a sum each counts as positive where it favours this order. The model fades them out between 12 and 24 Å, and each sum is of the faded ones, though the chief couplings are given whole. In the model, parallel spins lie 86 meV per spin above this order, with the structure held.", "Cooled in UppASD, the model ends in another collinear order, 52 meV per spin below this order. That gain is 32.9% of the cooled state's energy. In that state the Mn–Mn pairs at 6.74 Å that are opposed in this order have a mean cosine of +1.00, and the Mn–Mn pairs at 8.96 Å that are opposed in this order have a mean cosine of +1.00.", "In a classical Monte Carlo (UppASD) the cooled state orders at 976 K, against 1220 K in mean field. Since that state isn't the collinear order that was calculated, neither of its temperatures is given as a value. Couplings from small turns may not hold so far from the calculated order, so they suggest only that turning some spins would lower it.", "The response is on a k-mesh of 432 points, with a smearing of 0.1 eV.", "A metal's distant couplings converge slowly. In our test on 142 metals of up to 16 atoms, by the force theorem, a k-mesh 1.5 times as fine, with the couplings faded out by 36 Å, changed the mean-field temperature by a median 1%. It changed those stiffnesses and magnon speeds that we would give as values by a median 3%, and one in ten by over 14%, and it reversed the order's stability against small turns in 9 of the metals.", "The remaining notes are on the crystal's structure and ground state.", "Against the structure on which the magnetic orders were first compared, the lowest one's relaxation strains the crystal by up to 1.9%."]}, "run_times": {"this_property": ["r²SCAN single point (14 atoms, 75 k-points, spin-polarised, light settings): 12 s on 4 vCPUs (Intel Xeon).", "r²SCAN single point with exchange couplings (14 atoms, 432 k-points, spin-polarised): 7.2 min on 4 vCPUs (Intel Xeon).", "UppASD, classical Heisenberg Monte Carlo temperature scan with the model's ground state (2 spins and 490 couplings per cell, supercells of some thousands of spins): 5.7 min on 2 vCPUs (Intel Xeon).", "Together these used 41 vCPU-minutes."]}}